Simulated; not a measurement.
{"formula": "C7H11ClCuN2O", "space_group": "P-1", "property": "magnetic ground state among collinear orders", "method": {"name": "r²SCAN+rVV10", "program": "dft", "known_error": "On insulators without a U in our tests, it told rightly whether a magnet has a net moment or is an antiferromagnet in 124 of 135, missed measured ordered moments by 0.4 μB on average, and gave an order to 9 of 22 that really have none. Its competing phases and elements may have used any of our builds. Put on one zero, their energies agreed within 0.13 meV per atom in nine of ten, but about one magnetic run in fifty ended in another state."}, "notes": ["The moments are spins alone, and a site's is that within a sphere whose radius is about 0.4 of its atom's shortest bond.", "A label such as N1 counts that element's sites, in the structure's order.", "r²SCAN binds monovalent Cu in oxides too weakly against divalent Cu and the metal, by about 0.1 eV for each Cu atom in our test against measurement. So it makes Cu₂O unstable against CuO and Cu, though the real one is stable. r²SCAN binds monovalent Cu in halides too weakly against divalent Cu and the metal, by 0.3 to 0.5 eV for each Cu atom in our tests against measurement. So it makes the real CuCl, CuBr and CuI unstable, and halides with less Cu too stable.", "Without a U, the gap in r²SCAN+rVV10 of a compound with moments on an open d shell can be several times too narrow."], "caution": "Some of these results are doubtful; see the notes after them.", "structure": {"cell": {"a": 4.147, "b": 8.169, "c": 12.891, "alpha": 81.28, "beta": 87.98, "gamma": 80.08}, "sites": [["N", "2i", 0.1153, 0.3752, 0.2385], ["N", "2i", 0.3096, 0.2227, 0.2394], ["H", "2i", 0.0065, 0.1801, 0.4749], ["H", "2i", 0.1287, 0.0996, 0.0668], ["H", "2i", 0.1433, 0.3971, 0.6022], ["H", "2i", 0.3982, 0.409, 0.7064], ["H", "2i", 0.2534, 0.048, 0.6562], ["H", "2i", 0.3302, 0.7245, 0.8705], ["H", "2i", 0.3564, 0.941, 0.8342], ["H", "2i", 0.458, 0.1612, 0.987], ["H", "2i", 0.4462, 0.9033, 0.4391], ["H", "2i", 0.4098, 0.8699, 0.3074], ["H", "2i", 0.4452, 0.5286, 0.5818], ["Cu", "2i", 0.0499, 0.536, 0.1101], ["C", "2i", 0.0298, 0.6261, 0.6668], ["C", "2i", 0.0788, 0.2195, 0.3951], ["C", "2i", 0.2674, 0.482, 0.6381], ["C", "2i", 0.2916, 0.1932, 0.0516], ["C", "2i", 0.2955, 0.1257, 0.3334], ["C", "2i", 0.4845, 0.9535, 0.3572], ["C", "2i", 0.5019, 0.1851, 0.147], ["O", "2i", 0.1127, 0.3564, 0.0248], ["Cl", "2i", 0.0852, 0.7696, 0.1722]], "relaxed_in": "r²SCAN+rVV10", "starting_structure": "a measured one from the Crystallography Open Database"}, "values": {"magnetic_order": "antiferromagnetic", "kind_of_order_is_decided_in_this_method": true, "net_moment_μB_per_formula_unit": 0.0, "site_moments_μB": {"N1": [0.04, -0.04], "Cu": [0.57, -0.57], "Cl": [0.06, -0.06]}, "list_of_orders": [{"order": "spins opposed in all of the Cu–Cu pairs at 3.04 Å, all at 4.15 Å, none at 7.63 Å and none at 9.98 Å", "energy_meV_per_magnetic_atom": -105}, {"order": "spins opposed in all of the Cu–Cu pairs at 3.04 Å, all at 4.15 Å, none at 7.63 Å and all at 9.98 Å", "energy_meV_per_magnetic_atom": -105}, {"order": "the ground state's order (spins opposed in all of the Cu–Cu pairs at 3.04 Å, none at 4.15 Å, all at 7.63 Å and all at 9.98 Å)", "energy_meV_per_magnetic_atom": -105}, {"order": "spins opposed in all of the Cu–Cu pairs at 3.04 Å, none at 4.15 Å, none at 7.63 Å and none at 9.98 Å", "energy_meV_per_magnetic_atom": -104}, {"order": "parallel spins", "energy_meV_per_magnetic_atom": 0}]}, "ground_state": {"method": "r²SCAN+rVV10", "program": "dft", "energy_above_hull_meV_per_atom": 212}, "notes_on_the_results": {"notes": ["By their coarse meshes of k-points, the list's energies can be several meV off.", "Some of its opposed spins lie within one molecule or ion, so they may only be paired there, with no long-range order.", "Its volume ends 7% smaller than in the measured structure from which it began. The calculation leaves out thermal and zero-point expansion.", "Spins are opposed in all of the Cu–Cu pairs at 3.04 Å and in none at 4.15 Å. The spins form alternating (001) layers, 2.8 to 9.9 Å apart.", "This is the lowest state found from 24 collinear starts. The list's distances and energies, per Cu, are from rougher runs with fewer k-points, on one structure close to the final one. With the two compared states relaxed and with the full k-points, this state lies 57 meV per Cu below parallel spins. The list leaves out further states, from −0.6 up."]}}